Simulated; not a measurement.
{"formula": "Y2Au4In3", "space_group": "P-3m1", "property": "orbital make-up of the electronic states", "method": {"name": "r²SCAN, with Löwdin's projections of the states", "program": "our DFT code", "known_error": "In our tests on 61 crystals, our DFT code and VASP agreed within 0.05 eV on a centre and 1 point on a share nine times in ten, but another choice of orbitals often changes a share by 10 to 60% of itself, and typically moves a centre by 0.1 eV, or by 0.3 for an early metal's d and 0.7 for a metal's p."}, "notes": ["Our DFT code projects the states on free atoms' orbitals, made orthogonal by Löwdin's method, and our own script averages over energy, so counts and shares are approximate.", "A shell's centre is the mean energy of the middle 80% of its filled states, over all its element's atoms, and its marks are the means around their 10% and 90% points. Its count includes its share of the bonds, so a formally empty shell has one too.", "Energies are from the Fermi level, and states are counted down to −12 eV, or −17 for Y 4d, In 5s and In 5p. A shell may have gaps between its marks, so its centre is a mean and needn't be a level. Weight in a distant band can pull a mark far out, and the centre too.", "Densities of states are of both spins, and are converged to about 5%, except beside narrow peaks and in dips. Those at the Fermi level are averaged over about 0.1 eV, so beside a steep edge they take in its tail.", "The rest of the states lies in shells that aren't named, such as most elements' outer s, or in no orbital, as between the atoms. Most metals' empty p shells aren't projected on, so their neighbours' counts and shares take in part of that weight.", "The d shell of Y is wide enough to take in part of the neighbours' states, so its weight in the filled states and at the Fermi level can be too high.", "These states are calculated without spin–orbit coupling, which would split Au 5d and In 5p."], "values": {"filled_shells": {"Y 4d": {"electrons_per_atom": 2.2, "centre_eV": -3.04, "lower_mark_eV": -6.5, "upper_mark_eV": -0.4}, "Au 5d": {"electrons_per_atom": 9.6, "centre_eV": -4.96, "lower_mark_eV": -5.9, "upper_mark_eV": -3.8}, "In 5s": {"electrons_per_atom": 1.2, "centre_eV": -5.87, "lower_mark_eV": -8.5, "upper_mark_eV": -1.6}, "In 5p": {"electrons_per_atom": 2.3, "centre_eV": -3.39, "lower_mark_eV": -6.8, "upper_mark_eV": -0.6}}, "states_at_the_fermi_level_per_eV_per_atom": 0.37, "mean_states_per_eV_per_atom_in_ranges_from_the_fermi_level": {"−1.5 to 0 eV": 0.38, "−0.3 to 0 eV": 0.34, "0 to 0.3 eV": 0.34, "0 to 1.5 eV": 0.46}, "shares_at_the_fermi_level_percent": {"Y 4d": 37, "In 5p": 33, "Au 5d": 9, "In 5s": 7, "the rest": 15}, "states_at_the_fermi_level_per_eV_per_atom_of_its_element": {"Y 4d": 0.61, "Au 5d": 0.079, "In 5s": 0.075, "In 5p": 0.36}}, "structure": {"cell": {"a": 4.872, "c": 9.486}, "sites": [["Y", "2d", "1/3", "2/3", 0.2166], ["Au", "2c", 0, 0, 0.3389], ["Au", "2d", "1/3", "2/3", 0.9053], ["In", "1a", 0, 0, 0], ["In", "2d", "1/3", "2/3", 0.5817]], "relaxed_in": "r²SCAN", "starting_structure": "a calculated one from the Alexandria database"}, "ground_state": {"method": "r²SCAN", "program": "our DFT code", "energy_above_hull_meV_per_atom": 74, "magnetic_order": "none"}, "notes_on_the_results": {"notes": ["Within 1.5 eV of the Fermi level the density of states, per eV and atom and averaged over about 0.1 eV, is highest (0.56) at +0.85 eV. Within 1.5 eV of the Fermi level it is lowest (0.31) at −0.30 eV."]}, "run_times": {"this_property": ["Our DFT code, r²SCAN single point with density of states (9 atoms, 324 k-points, 1,792-point k-mesh for the density of states): 21 s on 16 vCPUs (Intel Xeon)."]}}